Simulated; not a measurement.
{"formula": "Mg8Zn", "space_group": "I4/mmm", "property": "optical response and colour of a metal", "method": {"name": "r²SCAN", "program": "dft", "known_error": "In our tests on 21 metals, its reflectance near 633 nm missed the measured one by 4 percentage points in the median, but by 19 to 28 in copper, TiN and AuAl₂, and in an earlier test by 38 in VN."}, "notes": ["The spectrum is that of independent particles, without local fields or spin–orbit coupling. The free electrons' damping isn't calculated, but taken as 0.1 eV. The transitions between bands are smeared by 0.1 eV, and their lifetimes, which would smooth peaks and dips, are left out.", "A reflectance is a flat surface's at normal incidence, and the colour is that of its mirror reflection in daylight. They and ε are means over polarisations. The film is free-standing and has that mean ε, and the sunlight is AM1.5G. The sphere is far smaller than the wavelength, and a value for a range is a mean over photon energy.", "The lowest plasmon is taken as the first energy at which ε₁ rises through zero with an ε₂ under 2, or under 5 if that zero is sharp. The strongest peak of energy loss can lie far higher. Over 8 eV ε₁ often grazes zero, so the plasmon can be many eV wide, and another zero could have counted. Its energy hasn't been tested against measurement."], "structure": {"cell": {"a": 9.344, "c": 4.404}, "sites": [["Mg", "8h", 0.3385, 0.3385, 0], ["Mg", "8i", 0.3273, 0, 0], ["Zn", "2a", 0, 0, 0]], "relaxed_in": "r²SCAN", "starting_structure": "a calculated one from the Alexandria database"}, "values": {"unscreened_plasma_energy_of_free_electrons_eV": 7.77, "least_unscreened_plasma_energy_over_polarisations_eV": 7.66, "polarisation_of_plasmon_and_onset": "none, as they are those of the mean ε", "lowest_plasmon_eV": 11.06, "interband_onset_eV": null, "reflectance_percent": {"450 nm": 91, "550 nm": 91, "633 nm": 91, "650 nm": 91}, "permittivity_at_633_nm": {"ε1": -33, "ε2": 9.4}, "interband_ε2": {"0.5 eV": 133, "0.75 eV": 78, "1 eV": 49, "1.25 eV": 38, "1.5 eV": 21, "2 eV": 8.0, "3 eV": 2.2, "5 eV": 0.45}, "plasmonic_quality_−ε1/ε2_at_633_nm": 3.5, "colour_CIELAB": {"L*": 97, "a*": 0, "b*": 0, "C*": 0}, "sunlight_absorbed_by_an_opaque_piece_percent": 9, "daylight_through_a_10_nm_film_percent": 23, "width_of_hyperbolic_range_eV": 0.0, "absorption_of_a_small_sphere_in_water_um2_per_um3": {"400 to 700 nm": 4.2, "700 to 1350 nm": 1.1}, "mean_interband_ε2_from_800_to_2500_nm": 58}, "ground_state": {"method": "r²SCAN", "program": "dft", "energy_above_hull_meV_per_atom": 42, "magnetic_order": "none"}, "notes_on_the_results": {"notes": ["The free electrons' plasma energy is 7.77 eV (7.7 across c and 8.0 along c). With the transitions between bands, the lowest plasmon lies at 11.06 eV, where the mean ε₁ rises through zero and ε₂, with the free electrons' part, is 0.11.", "The mean ε₂ of the transitions between bands is already over 1 at 0.3 eV, the lowest energy that is looked at, so no onset is given. But it falls under 1 higher up. Counting only energies below 5 eV, it stays there longest from 3.93 eV, and that stretch lasts up to 20 eV, as far as is looked. A clear window, in which it stays under 1 just above the plasmon, is looked for only where the plasmon lies under 5 eV.", "The absorption of a small sphere of it in water has no strong, clear peak between 0.5 and 5 eV, but rises to 426 μm² per μm³ by 5 eV. The sphere's plasmon needs ε₁ near −3.5 and a small ε₂."]}, "run_times": {"this_property": ["r²SCAN single point with independent-particle optics (9 atoms, 320 k-points, 80-point k-mesh for the optics, 104 bands, k·p interpolation between the k-points): 70 s on 4 vCPUs (AMD EPYC)."]}}